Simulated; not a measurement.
{"formula": "Ca2Sb2O7", "space_group": "Imma", "property": "quasiparticle band gap", "method": {"name": "G₀W₀ from r²SCAN, without phonons or spin–orbit coupling, but for the values that name the coupling", "program": "dft", "known_error": "In our tests on 25 oxides such as SnO₂, CaO and LaAlO₃, G₀W₀ from r²SCAN missed 12 measured band gaps by 0.4 eV on average, either way, and lay 0.3 above 13 edges of absorption."}, "notes": ["For the gap with spin–orbit coupling, each band edge is moved as the coupling moves it in r²SCAN.", "Excitons absorb light below this gap: by some tens of meV in a covalent semiconductor, by up to several tenths of an eV in an oxide, and by 1 to 4 eV where molecular ions or separate groups, such as NO₂⁻ or VO₄³⁻, hold them.", "The DFT code gives the quasiparticle levels, and our own scripts extrapolate them in plane waves and k-points and interpolate them onto a denser mesh of k-points.", "Coordinates of k are in the reciprocal axes of the conventional cell."], "caution": "The crystal's structure or ground state is in some doubt; see the notes after the results.", "values": {"band_gap_eV": 4.56, "gap_type": "indirect", "valence_top_at": "zone-boundary point k = (0.5, 0, 0.5)", "conduction_bottom_at": "Γ", "least_direct_gap_eV": 4.84, "least_direct_gap_at": "near k = (0, 0, 0.08)", "numerical_error_eV": 0.07, "quasiparticle_weight_at_valence_top": 0.78, "quasiparticle_weight_at_conduction_bottom": 0.84, "gap_between_the_same_states_in_r²SCAN_eV": 2.73, "gap_between_the_same_states_with_bare_exchange_eV": 12.3, "band_gap_with_spin_orbit_eV": 4.57, "least_direct_gap_with_spin_orbit_eV": 4.85}, "measured": ["Measured: band gap 4.5 eV (orthorhombic, powder, UV-vis diffuse reflectance).", "Measured: band gap 3.9 eV (weberite).", "Measured: band gap 4.02 eV."], "structure": {"cell": {"a": 7.314, "b": 10.228, "c": 7.479}, "sites": [["Ca", "4a", 0, 0, 0], ["Ca", "4c", 0.25, 0.25, 0.25], ["Sb", "4b", 0, 0, 0.5], ["Sb", "4d", 0.25, 0.25, 0.75], ["O", "4e", 0, 0.25, 0.8472], ["O", "8h", 0, 0.0938, 0.2713], ["O", "16j", 0.2086, 0.1182, 0.5634]], "relaxed_in": "r²SCAN", "starting_structure": "a calculated one from the Materials Project"}, "ground_state": {"method": "r²SCAN", "program": "dft", "energy_above_hull_meV_per_atom": 0, "band_gap_eV": 2.73, "band_gap_with_spin_orbit_eV": 2.74, "magnetic_order": "none"}, "notes_on_the_results": {"notes": ["On 16 k-points, with the screening and the empty bands cut off at 100 eV, G₀W₀'s gap is an unconverged 4.31 eV. Extrapolating the mesh, from 8 and 16 points, changes that by −0.01 eV. Extrapolating the basis, by runs with harder PAW files and cutoffs of up to 260 eV on a coarser mesh, and by a remainder that is fitted to higher cutoffs in small cells, changes it by +0.25 eV. The numerical error is about ±0.07 eV, mostly from the basis.", "Spin–orbit coupling changes r²SCAN's gap by under 0.02 eV.", "The remaining notes are on the crystal's structure and ground state.", "Only estimates put some other structures of this formula higher, so one may still be lower. They rest partly on a stored DFT result in the DFT code's r²SCAN+rVV10, shifted by a fit to the scale of the DFT code's r²SCAN, and partly on structures that a learned potential relaxed, and DFT didn't."]}, "run_times": {"this_property": ["G₀W₀@r²SCAN quasiparticle energies with their ground state, 3 runs (22 atoms): from 19 s (2×2×2 k-mesh, 727 bands, 100 eV screening cutoff) to 28 s (4 k-points, 788 bands, 105 eV screening cutoff) on 4 vCPUs (AMD EPYC), summing to 67 s.", "G₀W₀@r²SCAN quasiparticle energies with their ground state, 3 runs (22 atoms): from 11 s (16 k-points, 727 bands, 100 eV screening cutoff) to 71 s (4 k-points, 2,767 bands, 260 eV screening cutoff) on 16 vCPUs (AMD EPYC), summing to 1.8 min.", "r²SCAN single point with band energies, 2 runs (22 atoms, 45 k-points, bands at 1 k-point): 8 to 9 s each on 4 vCPUs (AMD EPYC).", "r²SCAN+SOC single point with band energies (22 atoms, 45 k-points, with a search for the band edges over many further k-points): 32 s on 16 vCPUs (AMD EPYC).", "Together these used 42 vCPU-minutes."]}}